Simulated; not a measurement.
{"formula": "CuAlO2", "space_group": "P6_3/mmc", "property": "point defect", "of": {"defect": "Cu on Al's site"}, "method": {"name": "DD-RSH-CAM supercell at one k-point, with the atoms held where r²SCAN left them after a search in PBEsol, and corrected for its size", "program": "VASP 6.6.1, with our DFT code for the band gap and the permittivities, and pydefect 0.10.1 for the correction", "known_error": "This sort of defect wasn't checked systematically, but donors' levels deeper than 0.1 eV were 0.4 eV from measured ones on average, and anion vacancies' 0.2 eV."}, "notes": ["Charges from 0 to −4 were calculated, in a supercell of 96 atoms whose images lie 9.9 Å apart. There, at one mean-value k-point, away from Γ, VASP relaxed 19 defect structures with PBEsol, and then, with r²SCAN, the best at each charge that the defect held. A relaxation stops, often at its first step in the second functional, once it is predicted to gain under 4 meV more in the first or 8 meV in the second, and that gain is counted. One that runs out of steps may have up to 50 meV left. The size correction (after Kumagai and Oba) uses a static permittivity of 6.7 to 10.2 by axis.", "Each charge's spin was chosen at a k-point that splits degenerate levels, and in PBEsol unless another came close there, so a higher one may be the true one. Only the nearest neighbours are listed, so longer bonds may be left out.", "The remaining notes are on the crystal's structure and ground state.", "r²SCAN puts Cu's and Ag's filled d levels too high, so such a compound's gap is typically 0.8 to 1.5 eV too narrow, and can close."], "caution": "Some of these results are doubtful; see the notes after them.", "structure": {"cell": {"a": 2.845, "c": 11.295}, "sites": [["Cu", "2c", "1/3", "2/3", 0.25], ["Al", "2a", 0, 0, 0], ["O", "4f", "1/3", "2/3", 0.0853]], "relaxed_in": "r²SCAN", "starting_structure": "a measured one from the Crystallography Open Database"}, "values": {"host_band_gap_eV": 4.34, "stable_charges": [0, -1], "further_charges_may_be_stable": true, "transition_levels": [{"charges": "0/-1", "above_valence_band_eV": 0.64, "below_conduction_band_eV": 3.7}]}, "ground_state": {"method": "r²SCAN", "program": "our DFT code", "energy_above_hull_meV_per_atom": 0, "magnetic_order": "none"}, "notes_on_the_results": {"notes": ["VASP then ran DD-RSH-CAM on three of the defect's structures and on the perfect cell, with the atoms held. Those are the states that were stable in r²SCAN or might become so, with any other spin that lay lowest in PBEsol but that neither of the two could hold, and the hybrid hasn't tested any other charge. The valence-band top is the perfect cell's highest level, moved by r²SCAN's step from its k-point to the true top, and the gap of 4.3 eV is DD-RSH-CAM's by our DFT code. DD-RSH-CAM's share of exact exchange falls from 100% at short range to 19% at long range, which is the inverse of the crystal's electronic permittivity, and is half way between at 0.3 Å. In our tests DD-RSH-CAM gives Cu₂O its measured gap, but makes those of CuCl, CuBr and CuI 0.5 to 0.8 eV too wide.", "As the Fermi level rises through the gap, the defect's charge goes from 0 to −1. (0/−1) lies 0.64 eV above the valence-band top and 3.70 eV below the conduction-band bottom. No positive state was found to be stable in the gap.", "Counting from the valence-band top, the study from r²SCAN's energies, in HSE06's gap of 3.5 eV, has (0/−1) at 1.47 eV; (−1/−2) at 2.95 eV. That puts (0/−1) 2.03 eV and (−1/−2) 0.54 eV below HSE06's conduction-band bottom.", "At a charge of −1, with one unpaired electron and 84% of the atoms' spin on one Cu, it has 6 O at 1.99 to 2.14 Å, where Al had 6 O at 1.90 Å. At a charge of 0, with two unpaired electrons and 56% of the atoms' spin on one Cu, it has 6 O at 2.00 Å, where Al had 6 O at 1.90 Å.", "At a charge of 0, DD-RSH-CAM leaves a force of 1.1 eV/Å, net of any in the perfect cell, on an atom, so that state might gain up to some tenths of an eV by relaxing.", "Where Cu has a partly filled d or f shell, its levels are less sure, since its structures and spins come from semilocal functionals, and a hybrid too can misplace such a shell. No run was made at a positive charge, since the search stops where PBEsol shows no level of the defect's own for more holes, so such a state isn't ruled out."]}, "run_times": {"this_property": ["Our DFT code, r²SCAN DFPT permittivity and Born charges with their ground state (8 atoms, 300 k-points, further k-points of its own for the field's response): 20 s on 4 vCPUs (Intel Xeon 6975P-C).", "Our DFT code, RPA@r²SCAN dielectric matrix at one q-point with its ground state (8 atoms, 9 k-points, 711 empty bands, 150 eV screening cutoff): 7 s on 4 vCPUs (AMD EPYC).", "Our DFT code, DD-RSH-CAM single point (8 atoms, 128 k-points): 5 s on 16 vCPUs (AMD EPYC 9R45).", "Our DFT code, DD-RSH-CAM's screened stand-in single point with band energies (8 atoms, 128 k-points, bands at 4 k-points): 27 s on 16 vCPUs (AMD EPYC).", "Our DFT code, r²SCAN single point (8 atoms, 128 k-points): 3 s on 4 vCPUs (AMD EPYC 9R45).", "Our DFT code, HSE06 single point with band energies (8 atoms, 128 k-points, bands at 4 k-points): 19 s on 16 vCPUs (Intel Xeon).", "Our DFT code, r²SCAN single point with band energies (8 atoms, 300 k-points, bands at 4 k-points): 5 s on 4 vCPUs (Intel Xeon 6975P-C).", "Our DFT code, r²SCAN DFPT Γ-point phonons, permittivity and Born charges with their ground state (8 atoms, 300 k-points, further k-points of its own for the field's response): 28 s on 4 vCPUs (AMD EPYC 9R45).", "pydefect, finite-size charge corrections, 18 runs: 2 to 3 s each on 4 vCPUs, summing to 43 s.", "Its runs, timed or not, include those on the perfect crystal, and the semilocal search for the defect's structures."]}}